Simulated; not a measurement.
{"formula": "C18H9BO3", "space_group": "C2/c", "property": "relaxed structure and formation energy", "method": {"name": "r²SCAN+rVV10", "program": "dft", "known_error": "On molecular and organic crystals with hydrogen in our tests, none with a Hubbard U, it put 14 formation energies 0.1 eV per atom below their measured enthalpies, and made volumes 5% too small, on average. Its competing phases and elements may have used any of our builds. Put on one zero, their energies agreed within 0.13 meV per atom in nine of ten, but about one magnetic run in fifty ended in another state."}, "notes": ["A learned potential took the relaxation's first steps, and DFT finished it. No distortion of lower symmetry was looked for, except any that an order of spins or orbitals brings, so the crystal may be unstable against one.", "The hull is built from a list of measured and predicted phases of these elements, in the same method. Most of those were relaxed by a learned potential and then loosely by DFT, which in a few left the potential's cell as it was.", "The formation energy leaves out zero-point energy, which matters with so much hydrogen.", "The cohesive energy is relative to free atoms, and not to free molecules.", "An organic compound can lie far above the hull and still keep, since its bonds change only over high barriers.", "The groups are judged by their atoms' distances, and leave out bonds to metals.", "A label such as C1 counts that element's sites, in the structure's order.", "The formation energy is relative to graphite, H₂ molecules, α-rhombohedral B and O₂ molecules.", "Our list of phases has no other structure of this formula, so none was compared.", "In a crystal of molecules, the gap in r²SCAN+rVV10 was typically 35 to 45% narrower than by G₀W₀ in our tests."], "structure": {"cell": {"a": 16.772, "b": 10.361, "c": 7.145, "beta": 110.31}, "sites": [["C", "4e", 0, 0.005, 0.25], ["C", "4e", 0, 0.7447, 0.25], ["C", "8f", 0.0724, 0.1922, 0.8726], ["C", "8f", 0.0732, 0.0581, 0.8736], ["C", "8f", 0.072, 0.3993, 0.3726], ["C", "8f", 0.0746, 0.4668, 0.8772], ["C", "8f", 0.1423, 0.3311, 0.4934], ["C", "8f", 0.1442, 0.3959, 0.9953], ["C", "8f", 0.2121, 0.4033, 0.613], ["C", "8f", 0.2153, 0.4616, 0.1174], ["H", "4e", 0, 0.1096, 0.25], ["H", "8f", 0.1277, 0.004, 0.9669], ["H", "8f", 0.1437, 0.2266, 0.4972], ["H", "8f", 0.2287, 0.0888, 0.7874], ["H", "8f", 0.2332, 0.1492, 0.2896], ["B", "4e", 0, 0.6036, 0.25], ["O", "4e", 0, 0.335, 0.25], ["O", "8f", 0.1424, 0.2619, 0.9915]], "relaxed_in": "r²SCAN+rVV10", "before_relaxation": {"source": "a measured one from the Crystallography Open Database", "space_group": "C2/c", "cell": {"a": 17.055, "b": 10.409, "c": 7.301, "beta": 111.07}, "sites": [["C", "4e", 0, 0.0009, 0.25], ["C", "4e", 0, 0.7422, 0.25], ["C", "8f", 0.0713, 0.1937, 0.8726], ["C", "8f", 0.072, 0.0613, 0.8741], ["C", "8f", 0.0721, 0.3992, 0.3738], ["C", "8f", 0.0736, 0.4677, 0.8781], ["C", "8f", 0.1411, 0.3314, 0.495], ["C", "8f", 0.143, 0.3983, 0.9974], ["C", "8f", 0.2101, 0.4031, 0.614], ["C", "8f", 0.213, 0.4633, 0.1186], ["H", "4e", 0, 0.0922, 0.25], ["H", "8f", 0.1194, 0.0144, 0.956], ["H", "8f", 0.1416, 0.2402, 0.4973], ["H", "8f", 0.2387, 0.0814, 0.7983], ["H", "8f", 0.2421, 0.1424, 0.303], ["B", "4e", 0, 0.6018, 0.25], ["O", "4e", 0, 0.3342, 0.25], ["O", "8f", 0.1415, 0.2638, 0.9932]]}}, "values": {"formation_energy_eV_per_atom": -0.099, "energy_above_hull_meV_per_atom": 332, "cohesive_energy_eV_per_atom": 5.73, "band_gap_eV": 2.82, "gap_is_direct": false, "least_direct_gap_eV": 2.88, "density_g_per_cm3": 1.62, "volume_Å3_per_atom": 9.39, "magnetic_order": "none", "covalent_groups_of_non_metals_per_formula_unit": {"C18H9BO3": 1}, "dimensions_of_bonding": 0, "is_polar": false, "nearest_neighbours_Å": {"C–H": 1.08, "C–C": 1.39, "C–O": 1.39, "C–B": 1.46}, "neighbours": {"C1, C4, C7, C9 and C10": "1 H at 1.08 Å and 2 C at 1.39 to 1.40 Å (C–C–C 117 to 124°)", "C2 and C6": "2 C at 1.39 Å and 1 B at 1.46 Å", "C3, C5 and C8": "2 C at 1.39 Å and 1 O at 1.39 Å", "H1, H2, H3, H4 and H5": "1 C at 1.08 Å", "B": "3 C at 1.46 Å", "O1 and O2": "2 C at 1.39 Å (123° apart)"}, "lowest_mixture_of_other_formulas": [{"formula": "C", "share_of_atoms": 0.532}, {"formula": "CH4", "space_group": "I-43m", "share_of_atoms": 0.242, "formation_energy_eV_per_atom": -0.258, "structure_is_from": "the Materials Project"}, {"formula": "H3BO3", "space_group": "P3_2", "share_of_atoms": 0.226, "formation_energy_eV_per_atom": -1.633, "structure_is_from": "the Materials Project"}], "energy_above_that_mixture_meV_per_atom": 332}, "measured": ["Measured at 150 K: a = 17.055 Å, b = 10.409 Å, c = 7.301 Å and β = 111.07° (Chem.Commun. 52, 7098, 2016; COD 7118999). The relaxed volume is 3.7% smaller. In the measured cell, the relaxed fractional coordinates put every atom but H within 0.05 Å of its measured place, and every H within 0.19 Å. A measured place of H is often rough, above all where it was found with X-rays, which hardly see H and put it too near the atom that it is bonded to."], "notes_on_the_results": {"notes": ["The strongest bonds, judged by their lengths, form separate C₁₈H₉BO₃ groups, and the shortest contact between those is H–O at 2.34 Å. Between atoms other than H it is C–C at 3.30 Å.", "No moments survive from a start with parallel spins.", "The band gap is indirect, from a point near k = (1.23, 0, −0.35) to the zone-boundary point k = (1, 0, 0). The least direct gap lies at a point near k = (0.57, 0, −0.02). Here k is in the reciprocal axes of the conventional cell."]}, "run_times": {"relaxation_and_ground_state": ["The learned potential PET-MAD, first guess at the structure, which DFT may not use (62 atoms): 41 s on 4 vCPUs (AMD EPYC).", "r²SCAN+rVV10 single point (62 atoms, 24 k-points, spin-polarised): 16 s on 16 vCPUs (AMD EPYC).", "r²SCAN+rVV10 relaxation, 3 runs (62 atoms): from 13 s (24 k-points, 2 steps) to 29 s (24 k-points, 11 steps) on 16 vCPUs (AMD EPYC), summing to 57 s.", "r²SCAN+rVV10 single point with band energies, 2 runs (62 atoms, 24 k-points): 14 s (bands at 27 k-points) and 24 s (bands at 51 k-points) on 16 vCPUs (AMD EPYC).", "Together these used 32 vCPU-minutes."]}}